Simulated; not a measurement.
{"formula": "Rb3YSb2O6", "space_group": "P-3m1", "property": "Bader charges", "method": {"name": "r²SCAN, with Bader's analysis of the density", "program": "our DFT code", "known_error": "In our tests on over 100 crystals, our DFT code's and VASP's mean charges of an element differed by 0.01 e in the median, and by about 0.3 e at most, in perchlorates, where our DFT code's match a calculation with all the electrons."}, "notes": ["A Bader charge is not an oxidation state: in a salt it's usually smaller, and in an alloy it also counts how the atoms share the space.", "Our own script averages the atoms' charges, and gives any maximum of the density on a bond between two like atoms of a non-metal or metalloid to those atoms.", "The values leave out spin–orbit coupling.", "The remaining notes are on the crystal's structure and ground state.", "The gap in r²SCAN is typically 20 to 30% too narrow, by our tests."], "values": {"mean_charges_e": {"Rb": 0.83, "Y": 2.29, "Sb": 1.71, "O": -1.37}, "mean_basin_volumes_Å3": {"Rb": 25.1, "Y": 12.6, "Sb": 27.4, "O": 16.6}}, "structure": {"cell": {"a": 6.128, "c": 7.451}, "sites": [["Rb", "1a", 0, 0, 0], ["Rb", "2d", "1/3", "2/3", 0.3425], ["Y", "1b", 0, 0, 0.5], ["Sb", "2d", "1/3", "2/3", 0.8035], ["O", "6i", 0.1729, 0.8271, 0.68]], "relaxed_in": "r²SCAN", "starting_structure": "a calculated one from the Alexandria database"}, "ground_state": {"method": "r²SCAN", "program": "our DFT code", "energy_above_hull_meV_per_atom": 0, "magnetic_order": "none"}, "run_times": {"this_property": ["Our DFT code, r²SCAN single point with Bader charges (12 atoms, 144 k-points): 9 s on 4 vCPUs (AMD EPYC)."]}}